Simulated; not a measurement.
{"what": "The least recoil energy that knocks Ge off a surface, as in sputtering and in the ion step of plasma atomic layer etching", "surface": "bare Ge(100), with buckled dimers (p(2×2))", "kick": "It's given to the Ge atom, along the outward normal.", "series": "Other records change the material, its ending, the modifier, its coverage, the kicked atoms or the angle.", "method": "Born–Oppenheimer molecular dynamics in plane-wave PAW DFT, with r²SCAN in VASP, a cutoff of 400 eV and no dipole correction. It has a shifted 2×2 mesh, Gaussian smearing of 0.08 eV, whose free energy it follows, and the PAW files Ge and H.", "search": "The kicked atoms are given one common velocity, and the rest start still, at 0 K. Velocity Verlet moves them on VASP's forces, with no thermostat and a time step that keeps each move under about 0.1 Å. As bonds stretch, the electrons are solved again from spin-polarised starts, and a lower state is taken. A trial near the threshold then goes back to about where that state became the lower. The energy that it still gains is added to the outward motion of the kicked atoms and their ligands. A trial ends once the leading atom has turned back, or has come clear, with whatever it carries, by 2.5 Å more than the covalent radii's sum and at least 4 Å, or by 0.8 Å less once it's over the whole slab and pulled by under 0.2 eV/Å. One that does neither in 1.6 ps or 700 steps, or that nears the slab's next image, counts as not leaving. One that is clear counts as leaving if it has energy to spare. That is its kinetic energy along the normal, less the binding that remains and the numerical drift of the total energy, of which a hot molecule, or one with atoms that weren't kicked, is charged only its rise's share. The binding comes from the slab and the fragment calculated apart, each neutral and as it stands. Kicks are tried until one that takes it off and one that doesn't lie within 6%. That assumes that a stronger kick never does less, which can fail where the atom runs into others or can take them with it. Where that seemed likely, a weaker kick was tried too.", "limits": "This is one site and one direction, and counts only the first flight. What leaves is taken to be neutral, and the electrons stay in their lowest state that was found. Their total spin is free to change, which a real flight may be too quick for, and would then cost more. There are no vibrations, which would spread the threshold, and no spin–orbit coupling, which would lower it for a heavy open-shell atom. It isn't the ion energy at which sputtering begins, since an ion passes on only part of its energy, and that has to be turned outwards.", "check_against_measurements": "Three thresholds in r²SCAN were checked against electron-beam damage. A threshold's largest part is the energy to free an atom, which was checked by 24 elements' cohesive energies, without zero-point or spin–orbit terms. In r²SCAN those are a mean of 0.36 eV (6%) off, and the differences between elements 0.51 eV (25%), of which 94% have the right sign. The three thresholds meet the marks that were set beforehand, but those differences miss theirs, of 20%, so a comparison between elemental solids is rough. Ge's own cohesive energy is 3.89 eV, 0.8% over its sublimation enthalpy at 298 K (CODATA, 1989).", "slab": "Ge₅₆H₁₆, over 128 Å². The slab was cut from the bulk crystal, with 7 atomic layers and an H-capped back. The lowest 2 layers and their H are held. The p(2×2) buckling stands in for the real face's closely related c(4×2). Its lattice is r²SCAN+rVV10's, from our DFT code. Its free atoms were relaxed in r²SCAN in VASP, to a largest force of 0.04 eV/Å.", "threshold_in_r²SCAN": {"eV": 8.82, "between_eV": [8.588, 9.06], "found": "as the middle of those two kicks, to within 2.7%", "the_Ge_leaves_just_above_it_as": "Ge", "ratio_to_the_frozen_removal_energy": 1.33}, "the_kicked_atoms": {"about": "In r²SCAN, before the kick. Bonds are judged by distance, up to 1.25 times the covalent radii's sum, but none is counted between a compound's cations, and only one for an H on a non-metal.", "kicked_mass_Da": 72.6, "depth_of_the_Ge_under_the_highest_atom_Å": 1.62, "bonds_to_the_rest_Å": {"Ge–Ge": [2.44, 2.49, 2.5, 2.53]}, "in_the_way": "Going straight, a kicked Ge would pass 1.95 Å from Ge 51. They're 2.53 Å apart at rest, and their covalent radii sum to 2.40. So it probably has to squeeze past, and the threshold may not be a measure of its bonds alone.", "the_slab's_gap_on_these_k_points_eV": 0.43}, "frozen_removal_energy": {"about": "The energy to take the kicked atoms far away with every atom frozen, theirs and the slab's, as single points on the r²SCAN structure. The slab and the free atoms are each neutral, and each the lowest that a few starting spins led to. The other methods start from r²SCAN's electronic states, and only rVV10 has long-range dispersion. Nothing relaxes, so it's more than a desorption energy.", "eV": {"r²SCAN": 6.61, "r²SCAN+rVV10": 6.79, "PBEsol": 6.66, "RPBE": 5.5, "HSE06": 6.75}, "the_methods": "agree that it costs energy", "spread_eV": 1.29, "spread_%_of_r²SCAN's": 19.5, "moments_in_r²SCAN_μB": {"free Ge": 2, "the slab that is left": 0.31}, "note": "A level of the slab's is partly filled, by the smearing or at only some k-points, so its moment isn't an isolated vacancy's."}, "trials_in_r²SCAN": [{"kick_eV": 8.588, "outcome": "the Ge turned back", "after_fs": 305, "steps_calculated": 77, "highest_rise_Å": 4.86, "gained_by_changes_of_spin_state_eV": 0.04, "drift_of_the_total_energy_%_of_the_kick": 0.0}, {"kick_eV": 9.06, "outcome": "Ge leaves", "after_fs": 267, "steps_calculated": 76, "highest_rise_Å": 5.79, "kinetic_energy_along_the_normal_eV": 0.27, "binding_that_remains_eV": 0.13, "spare_eV": 0.14, "gained_by_changes_of_spin_state_eV": 0.03, "drift_of_the_total_energy_%_of_the_kick": 0.0}, {"kick_eV": 9.558, "outcome": "Ge leaves", "after_fs": 199, "steps_calculated": 67, "highest_rise_Å": 5.57, "kinetic_energy_along_the_normal_eV": 0.99, "binding_that_remains_eV": 0.13, "spare_eV": 0.91, "gained_by_changes_of_spin_state_eV": 0.04, "drift_of_the_total_energy_%_of_the_kick": -0.6}], "the_slowest_flight_that_left": {"about": "In r²SCAN, after the kick of 9.06 eV. The rise, the kinetic energy and the pull are along the normal, for the centre of mass of the kicked atoms with any ligands that hung on them, less any that have broken away. Their moment is that within the PAW spheres, which hold only part of it.", "columns": ["fs", "rise_Å", "kinetic_energy_eV", "the_cell's_potential_energy_eV", "pull_back_eV_per_Å", "moment_μB"], "rows": [[10.46, 0.5, 8.19, 0.85, 3.12, 0.0], [22.62, 1.04, 6.32, 2.28, 3.3, 0.0], [36.17, 1.56, 5.0, 2.65, 1.86, 0.0], [50.72, 2.07, 4.23, 3.11, 1.27, 0.0], [66.25, 2.57, 3.6, 3.89, 1.49, 0.14], [83.35, 3.07, 2.83, 4.75, 1.54, 0.2], [102.8, 3.56, 2.09, 5.49, 1.45, 0.33], [125.41, 4.05, 1.42, 6.22, 1.26, 0.54], [152.13, 4.51, 0.91, 6.81, 0.92, 0.68], [189.4, 5.02, 0.54, 7.3, 0.56, 0.72], [237.26, 5.52, 0.33, 7.54, 0.29, 0.74]], "hardest_pull_eV_per_Å": 3.66, "at_a_rise_of_Å": 0.77, "as_Ge_comes_clear": {"angle_from_the_normal_deg": 49, "kinetic_energy_of_its_sideways_motion_eV": 0.35, "kinetic_energy_of_the_slab_eV": 0.81, "largest_move_of_an_atom_of_the_slab_Å": 1.92}}, "least_energy_of_a_particle_that_could_give_the_kick": {"about": "By the kinematics of one elastic head-on collision, from the r²SCAN threshold. They hold only for one direct hit from behind the atom, as by an electron that has crossed a thin foil, and aren't thresholds for a plasma's ions.", "an_ion_eV": {"He": 44.6, "Ne": 13.0, "Ar": 9.64, "Kr": 8.87, "Xe": 9.62}, "an_electron_keV": 237.0}, "tests_of_the_method": {"The frozen removal energy in r²SCAN on a Γ-centred 3×3 mesh": {"eV": 6.63, "difference_eV": 0.02, "difference_%": 0.3}}, "structure": {"about": "In Å, with atoms counted from 0.", "cell": [[11.313, 0.0, 0.0], [0.0, 11.313, 0.0], [0.0, 0.0, 23.7]], "symbols": ["Ge", "Ge", "Ge", "Ge", "Ge", "Ge", "Ge", "Ge", "Ge", "Ge", "Ge", "Ge", "Ge", "Ge", "Ge", "Ge", "Ge", "Ge", "Ge", "Ge", "Ge", "Ge", "Ge", "Ge", "Ge", "Ge", "Ge", "Ge", "Ge", "Ge", "Ge", "Ge", "Ge", "Ge", "Ge", "Ge", "Ge", "Ge", "Ge", "Ge", "Ge", "Ge", "Ge", "Ge", "Ge", "Ge", "Ge", "Ge", "Ge", "Ge", "Ge", "Ge", "Ge", "Ge", "Ge", "Ge", "H", "H", "H", "H", "H", "H", "H", "H", "H", "H", "H", "H", "H", "H", "H", "H"], "positions": [[8.485, 5.657, 2.938], [0.0, 8.485, 2.938], [8.485, 0.0, 2.938], [0.0, 2.828, 2.938], [2.828, 5.657, 2.938], [5.657, 8.485, 2.938], [2.828, 0.0, 2.938], [5.657, 2.828, 2.938], [9.899, 4.243, 4.352], [1.414, 7.071, 4.352], [9.899, 9.899, 4.352], [1.414, 1.414, 4.352], [4.243, 4.243, 4.352], [7.071, 7.071, 4.352], [4.243, 9.899, 4.352], [7.071, 1.414, 4.352], [0.009, 5.649, 5.761], [2.872, 8.441, 5.76], [11.304, 0.01, 5.761], [2.784, 2.873, 5.76], [5.647, 5.666, 5.76], [8.441, 8.53, 5.76], [5.666, 11.304, 5.76], [8.528, 2.785, 5.761], [1.395, 4.266, 7.267], [4.265, 7.052, 7.267], [1.433, 9.874, 7.088], [4.221, 1.436, 7.088], [7.089, 4.218, 7.088], [9.874, 7.091, 7.088], [7.052, 9.922, 7.268], [9.922, 1.396, 7.267], [2.831, 5.659, 8.73], [5.659, 8.487, 8.73], [2.827, -0.001, 8.481], [5.656, 2.826, 8.485], [8.482, 5.654, 8.48], [11.312, 8.48, 8.485], [8.489, 0.001, 8.73], [0.001, 2.832, 8.73], [4.211, 4.092, 10.079], [7.223, 7.103, 10.077], [4.096, 9.873, 10.078], [7.11, 1.57, 10.079], [9.75, 4.218, 10.074], [1.452, 7.224, 10.081], [9.867, 9.747, 10.081], [1.566, 1.449, 10.079], [6.351, 4.965, 10.87], [8.922, 8.045, 11.701], [4.968, 0.701, 10.866], [8.053, 3.273, 11.7], [10.625, 6.355, 10.871], [2.397, 8.926, 11.702], [0.694, 10.621, 10.868], [3.267, 2.393, 11.704], [7.63, 4.815, 2.007], [9.34, 6.498, 2.007], [0.842, 9.34, 2.007], [10.472, 7.63, 2.007], [7.648, 10.459, 2.0], [9.322, 0.855, 2.0], [10.459, 1.992, 2.0], [0.855, 3.665, 2.0], [1.992, 4.802, 2.0], [3.665, 6.511, 2.0], [4.802, 7.648, 2.0], [6.511, 9.322, 2.0], [1.974, 10.472, 2.007], [3.683, 0.842, 2.007], [4.815, 1.974, 2.007], [6.498, 3.683, 2.007]], "held_atoms": [0, 1, 2, 3, 4, 5, 6, 7, 8, 9, 10, 11, 12, 13, 14, 15, 56, 57, 58, 59, 60, 61, 62, 63, 64, 65, 66, 67, 68, 69, 70, 71], "kicked_atoms": [43], "direction_of_the_kick": [0, 0, 1], "moves_of_over_0.2_Å_by_the_end_of_the_trial_at_9.06_eV": {"Ge 27": [0.11, 0.04, 0.19], "Ge 28": [-0.17, -0.23, 0.26], "Ge 33": [-0.11, 0.19, 0.14], "Ge 34": [0.13, 0.0, 0.19], "Ge 35": [0.18, -0.43, 0.63], "Ge 38": [-0.21, 0.06, 0.08], "Ge 40": [0.11, 0.07, 0.2], "Ge 42": [0.39, 0.51, 0.31], "Ge 43": [-1.23, -2.02, 5.79], "Ge 44": [-0.01, 0.2, 0.09], "Ge 45": [0.14, 0.22, 0.03], "Ge 48": [-0.1, 0.29, 0.36], "Ge 50": [0.74, 0.11, 0.79], "Ge 51": [0.51, 1.71, 0.7], "Ge 52": [0.06, 0.27, -0.05], "Ge 53": [0.25, 0.26, -0.03], "Ge 55": [0.36, -0.32, -0.19]}}, "run_times": ["r²SCAN relaxation in VASP (72 atoms): 298 s on 32 vCPUs (AMD EPYC).", "single point in VASP (r²SCAN), 6 runs (71 to 72 atoms): 109 to 1,030 s each on 32 vCPUs (AMD EPYC, Intel Xeon).", "single points of a free atom or molecule in VASP, in several spin states (r²SCAN) (1 atoms): 32 s on 16 vCPUs (AMD EPYC).", "a leg of a r²SCAN trajectory in VASP, 7 runs (72 atoms): 3,510 to 4,598 s each on 32 vCPUs (AMD EPYC, Intel Xeon).", "single points in VASP (r²SCAN, r²SCAN+rVV10, PBEsol, RPBE), 2 runs (71 to 72 atoms): 175 to 337 s each on 32 vCPUs (AMD EPYC).", "single points of a free atom or molecule in VASP, in several spin states (r²SCAN, r²SCAN+rVV10, PBEsol, RPBE) (1 atoms): 58 s on 16 vCPUs (Intel Xeon).", "r²SCAN single point in VASP, with Bader's charges by critic2 (72 atoms): 169 s on 32 vCPUs (AMD EPYC).", "single points in VASP (r²SCAN, HSE06), 2 runs (71 to 72 atoms): 669 to 3,356 s each on 32 vCPUs (AMD EPYC).", "single points of a free atom or molecule in VASP, in several spin states (r²SCAN, HSE06) (1 atoms): 72 s on 16 vCPUs (AMD EPYC)."]}